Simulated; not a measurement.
{"formula": "Ba4Ti11O26", "space_group": "P1", "property": "elastic stiffness", "method": {"name": "r²SCAN, from the stresses under strains of about 1% with the atoms relaxed, at 0 K", "program": "dft", "known_error": "In our tests of r²SCAN on semiconductors and insulators without moments, the bulk modulus was typically 6% from the measured one (167 crystals), and the shear modulus 4%, mostly too high (57)."}, "notes": ["The constants are the independent ones, in Voigt's notation, with x along a and y in the plane of a and b.", "The first three moduli are a polycrystal's, as Hill's means of Reuss's and Voigt's bounds, and they give the sound speeds and the Debye temperature. The hydrostatic bulk modulus is a single crystal's, in the limit of zero pressure. The minimum conductivity is Cahill's estimate of what vibrations alone would carry in the same solid fully disordered, at high temperature, and isn't the crystal's.", "An elastically stable crystal can still have unstable vibrations.", "The remaining notes are on the crystal's structure and ground state.", "In a wide-gap oxide of Ti, V, Nb, Ta, Mo or W, the gap in r²SCAN is typically 0 to 15% below the measured edge of absorption, by our tests."], "caution": "The crystal's structure or ground state is in some doubt; see the notes after the results.", "structure": {"cell": {"a": 7.789, "b": 7.837, "c": 9.935, "alpha": 76.2, "beta": 66.98, "gamma": 75.75}, "sites": [["Ba", "1a", 0, 0, 0], ["Ba", "1a", 0.209, 0.2, 0.4702], ["Ba", "1a", 0.4931, 0.9852, 0.9962], ["Ba", "1a", 0.7141, 0.2058, 0.4574], ["Ti", "1a", 0.1048, 0.3516, 0.1377], ["Ti", "1a", 0.1154, 0.8699, 0.3196], ["Ti", "1a", 0.236, 0.4556, 0.8053], ["Ti", "1a", 0.3656, 0.5852, 0.4659], ["Ti", "1a", 0.4566, 0.7777, 0.6848], ["Ti", "1a", 0.5772, 0.3563, 0.1315], ["Ti", "1a", 0.6135, 0.8746, 0.3278], ["Ti", "1a", 0.7197, 0.4558, 0.8031], ["Ti", "1a", 0.8381, 0.6148, 0.0128], ["Ti", "1a", 0.8631, 0.5858, 0.4669], ["Ti", "1a", 0.9629, 0.7726, 0.6771], ["O", "1a", 0.0705, 0.118, 0.2489], ["O", "1a", 0.0956, 0.5737, 0.9952], ["O", "1a", 0.0962, 0.6366, 0.4788], ["O", "1a", 0.2167, 0.2549, 0.9437], ["O", "1a", 0.2154, 0.8061, 0.1505], ["O", "1a", 0.2335, 0.7109, 0.6659], ["O", "1a", 0.3345, 0.379, 0.6189], ["O", "1a", 0.3398, 0.3243, 0.1497], ["O", "1a", 0.3536, 0.9089, 0.8194], ["O", "1a", 0.3615, 0.8374, 0.3512], ["O", "1a", 0.4626, 0.4457, 0.3235], ["O", "1a", 0.4698, 0.5142, 0.791], ["O", "1a", 0.4959, 0.9585, 0.5196], ["O", "1a", 0.6033, 0.6197, 0.4702], ["O", "1a", 0.6213, 0.1037, 0.2331], ["O", "1a", 0.6118, 0.5734, 0.9952], ["O", "1a", 0.7019, 0.2539, 0.9406], ["O", "1a", 0.7284, 0.7682, 0.1495], ["O", "1a", 0.7326, 0.7105, 0.6682], ["O", "1a", 0.8315, 0.3802, 0.1324], ["O", "1a", 0.8446, 0.3773, 0.6195], ["O", "1a", 0.8567, 0.8306, 0.3556], ["O", "1a", 0.8571, 0.8419, 0.8579], ["O", "1a", 0.9627, 0.5092, 0.8092], ["O", "1a", 0.9794, 0.4521, 0.3226], ["O", "1a", 0.9763, 0.9721, 0.5468]], "relaxed_in": "r²SCAN", "starting_structure": "a calculated one from the Materials Project"}, "values": {"bulk_modulus_GPa": 128, "shear_modulus_GPa": 62.3, "young_modulus_GPa": 161, "poisson_ratio": 0.29, "elastically_stable": true, "elastic_constants_GPa": {"C11": 259, "C12": 104, "C13": 92.6, "C22": 149, "C23": 77.8, "C33": 253, "C44": 46.3, "C55": 77.8, "C66": 73.7, "C14": -9.1, "C15": -1.6, "C16": 3.3, "C24": -6.0, "C25": -0.7, "C26": 1.2, "C34": -15.6, "C35": -0.6, "C36": 0.0, "C45": -0.5, "C46": -0.1, "C56": -8.6}, "density_g_per_cm3": 4.64, "hydrostatic_bulk_modulus_GPa": 122, "bulk_modulus_bounds_GPa": [122, 134], "shear_modulus_bounds_GPa": [59.2, 65.4], "universal_anisotropy_index": 0.62, "bulk_over_shear_modulus": 2.06, "young_moduli_along_x_y_z_GPa": [180, 99.8, 202], "linear_compressibilities_along_x_y_z_per_TPa": [1.23, 4.83, 2.11], "longitudinal_sound_speed_km_per_s": 6.75, "transverse_sound_speed_km_per_s": 3.66, "mean_sound_speed_km_per_s": 4.09, "debye_temperature_K": 517, "minimum_lattice_thermal_conductivity_W_per_m_K": 1.4}, "ground_state": {"method": "r²SCAN", "program": "dft", "energy_above_hull_meV_per_atom": 23, "magnetic_order": "none"}, "notes_on_the_results": {"notes": ["The remaining notes are on the crystal's structure and ground state.", "Learned potentials relaxed some other structures of this formula and put them higher, and DFT didn't calculate them, so one may still be lower."]}, "run_times": {"this_property": ["r²SCAN relaxation in a fixed cell for the elastic constants, 13 runs (41 atoms, 45 k-points): from 67 s (4 steps) to 1.9 min (7 steps) on 16 vCPUs (AMD EPYC), summing to 20 min."]}}